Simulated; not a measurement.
{"formula": "Mn2NiGa", "space_group": "I-4m2", "property": "plasma frequency and Fermi velocity", "method": {"name": "r²SCAN", "program": "The DFT code and BoltzTraP2 26.3.1", "known_error": "In our tests on 28 metals, its plasma frequencies missed the measured ones by 13% in the median and were mostly too high, most of all in the magnets Fe and FeSn, at 1.7 and 2.6 times the measured."}, "notes": ["BoltzTraP2 interpolated the bands from 330 irreducible k-points. The sums over the Fermi surface are at 300 K, without spin–orbit coupling. The plasma frequency is Drude's, unscreened. All electrons are taken to have one mean free path λ, which isn't calculated. Correlations that make electrons heavier are left out.", "These are the figures of the magnetic order that is given, and can change much with that order.", "The remaining notes are on the crystal's structure and ground state.", "r²SCAN can give a metal moments that are too large, or that the real one lacks, and can choose the wrong order.", "r²SCAN's large moments on Mn made several metals' volumes over 5% too large in our tests."], "values": {"plasma_frequency_eV": 3.1, "rms_fermi_velocity_1e5_m_per_s": 2.63, "resistivity_times_mean_free_path_1e-16_ohm_m2": 15.6, "lowest_plasma_frequency_eV": 3.05, "highest_plasma_frequency_eV": 3.19, "resistivity_times_mean_free_path_along_best_axis_1e-16_ohm_m2": 15.0, "resistivity_times_mean_free_path_along_worst_axis_1e-16_ohm_m2": 16.9, "spin_polarisation_of_current_percent": 26}, "structure": {"cell": {"a": 3.852, "c": 6.908}, "sites": [["Mn", "2a", 0, 0, 0], ["Mn", "2c", 0, 0.5, 0.25], ["Ni", "2b", 0, 0, 0.5], ["Ga", "2d", 0, 0.5, 0.75]], "relaxed_in": "r²SCAN", "starting_structure": "a calculated one from the Alexandria database"}, "ground_state": {"method": "r²SCAN", "program": "dft", "energy_above_hull_meV_per_atom": 26, "magnetic_order": "ferrimagnetic"}, "notes_on_the_results": {"notes": ["The plasma frequency is 3.05 eV in the ab plane and 3.19 along c, with a root mean square of 3.10.", "The resistivity times λ is 15.0 × 10⁻¹⁶ Ω m² in the ab plane and 16.9 along c, with a harmonic mean of 15.6.", "The mean plasma frequency is 2.45 eV for the majority spin and 1.89 eV for the minority spin, which add in squares. In these sums the two spins have 0.29 and 0.39 states per eV and atom, with root-mean-square velocities of 3.20 and 2.10 × 10⁵ m/s. With one relaxation time, the current's spin polarisation is 26%, in favour of the majority spin."]}, "run_times": {"this_property": ["r²SCAN single point with band energies, 3 runs (4 atoms, 4,500 k-points, spin-polarised): from 17 s (bands at 163 k-points) to 21 s (bands at 320 k-points) on 16 vCPUs (AMD EPYC), summing to 59 s.", "BoltzTraP2, band interpolation and Boltzmann transport, 2 runs (4 atoms, 8 bands): 7 s (163 irreducible k-points) and 11 s (330 irreducible k-points) on 4 vCPUs (AMD EPYC).", "Together these used 17 vCPU-minutes."]}}